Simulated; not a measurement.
{"formula": "MgMn2(BO3)2", "space_group": "R3", "property": "orbital make-up of the electronic states", "method": {"name": "r²SCAN+U (U = 1.7 eV on Mn), with Löwdin's projections of the states", "program": "our DFT code", "known_error": "In our tests on eleven compounds of Cr to Ni, VASP's U, which acts on other orbitals than our DFT code's, gave the d states 1 to 9 points more of the valence edge, in one made the lowest empty state another band's, and moved the d states' centre up by up to 0.4 eV and the anion's p down by up to 0.6 in the five where those were compared, while another choice of orbitals often changes a share by 10 to 60% of itself."}, "notes": ["Our DFT code projects the states on free atoms' orbitals, made orthogonal by Löwdin's method, and our own script averages over energy, so counts and shares are approximate.", "A shell's centre is the mean energy of the middle 80% of its filled states, over all its element's atoms, and its marks are the means around their 10% and 90% points. Its count includes its share of the bonds, so a formally empty shell has one too.", "What a shell has below the lowest energy that is counted, as in the 2s bands of N, O and F, is left out, so its count can be short.", "Energies are from the valence-band top, and states are counted down to −12 eV. A shell may have gaps between its marks, so its centre is a mean and needn't be a level. Weight in a distant band can pull a mark far out, and the centre too.", "The U lowers the filled states of the shell that it acts on and raises the empty ones, so these figures depend on its size.", "The shares of the highest filled and the lowest empty state are means over any states that are degenerate with them. Those within 0.3 eV can differ, since a flatter band nearby can outweigh that state.", "The remaining notes are on the crystal's structure and ground state.", "In our tests on oxides of divalent Mn or Ni, the gap in r²SCAN with a U was mostly too narrow, by up to 1.8 eV.", "r²SCAN+U can choose the wrong magnetic order, or give one to a crystal that really has none."], "caution": "Some of these results are doubtful; see the notes after them.", "values": {"filled_shells": {"Mn 3d": {"electrons_per_atom": 5.2, "centre_eV": -2.41, "lower_mark_eV": -5.1, "upper_mark_eV": -0.4}, "B 2p": {"electrons_per_atom": 1.0, "centre_eV": -5.92, "lower_mark_eV": -7.0, "upper_mark_eV": -3.4}, "O 2p": {"electrons_per_atom": 5.1, "centre_eV": -4.26, "lower_mark_eV": -7.1, "upper_mark_eV": -1.7}}, "shares_within_0.3_eV_of_the_valence_band_top_percent": {"Mn 3d": 56, "O 2p": 39, "B 2p": 1, "the rest": 4}, "shares_within_0.3_eV_of_the_conduction_band_bottom_percent": {"B 2p": 5, "O 2p": 4, "Mn 3d": 4, "the rest": 87}, "shares_of_the_highest_filled_state_percent": {"Mn 3d": 54, "O 2p": 42, "the rest": 3}, "shares_of_the_lowest_empty_state_percent": {"B 2p": 4, "Mn 3d": 3, "O 2p": 2, "the rest": 91}}, "structure": {"cell": {"a": 4.849, "c": 16.235}, "sites": [["Mg", "3a", 0, 0, 0], ["Mn", "3a", 0, 0, 0.1891], ["Mn", "3a", 0, 0, 0.3767], ["B", "3a", 0, 0, 0.6059], ["B", "3a", 0, 0, 0.766], ["O", "9b", 0.0288, 0.6236, 0.4301], ["O", "9b", 0.0553, 0.373, 0.2746]], "relaxed_in": "r²SCAN+U (U = 1.7 eV on Mn)", "starting_structure": "a calculated one from the Materials Project"}, "ground_state": {"method": "r²SCAN+U", "program": "our DFT code", "energy_above_hull_meV_per_atom": 37, "magnetic_order": "ferrimagnetic"}, "notes_on_the_results": {"notes": ["The rest of the states lies in shells that aren't named, such as most elements' outer s, or in no orbital, as between the atoms. At the conduction-band bottom it is so large that the named shells are a poor description. Most metals' empty p shells aren't projected on, so their neighbours' counts and shares take in part of that weight.", "The remaining notes are on the crystal's structure and ground state.", "The crystal's relaxation moved far from the starting structure.", "The crystal's relaxation began in space group P1 with 11 atoms in the primitive cell, and ended within 0.03 Å of the higher symmetry of space group R3."]}, "run_times": {"this_property": ["Our DFT code, r²SCAN+U single point with density of states (11 atoms, 210 k-points, 2,100-point k-mesh for the density of states, spin-polarised): 2.0 min on 16 vCPUs (AMD EPYC)."]}}